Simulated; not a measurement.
{"formula": "Ti6RuSn2", "space_group": "P-62m", "property": "orbital make-up of the electronic states", "method": {"name": "r²SCAN, with Löwdin's projections of the states", "program": "our DFT code", "known_error": "In our tests on 61 crystals, our DFT code and VASP agreed within 0.05 eV on a centre and 1 point on a share nine times in ten, but another choice of orbitals often changes a share by 10 to 60% of itself, and typically moves a centre by 0.1 eV, or by 0.3 for an early metal's d and 0.7 for a metal's p."}, "notes": ["Our DFT code projects the states on free atoms' orbitals, made orthogonal by Löwdin's method, and our own script averages over energy, so counts and shares are approximate.", "A shell's centre is the mean energy of the middle 80% of its filled states, over all its element's atoms, and its marks are the means around their 10% and 90% points. Its count includes its share of the bonds, so a formally empty shell has one too.", "Energies are from the Fermi level, and states are counted down to −12 eV, or −17 for Ti 3d, Sn 5s and Sn 5p. A shell may have gaps between its marks, so its centre is a mean and needn't be a level. Weight in a distant band can pull a mark far out, and the centre too.", "Densities of states are of both spins, and are converged to about 5%, except beside narrow peaks and in dips. Those at the Fermi level are averaged over about 0.1 eV, so beside a steep edge they take in its tail.", "The rest of the states lies in shells that aren't named, such as most elements' outer s, or in no orbital, as between the atoms. Most metals' empty p shells aren't projected on, so their neighbours' counts and shares take in part of that weight.", "These states are calculated without spin–orbit coupling, which would split Sn 5p."], "caution": "The crystal's structure or ground state is in some doubt; see the notes after the results.", "structure": {"cell": {"a": 7.652, "c": 3.172}, "sites": [["Ti", "3f", 0.3825, 0, 0], ["Ti", "3g", 0.7457, 0, 0.5], ["Ru", "1a", 0, 0, 0], ["Sn", "2d", "1/3", "2/3", 0.5]], "relaxed_in": "r²SCAN", "starting_structure": "a calculated one from the Alexandria database"}, "values": {"filled_shells": {"Ti 3d": {"electrons_per_atom": 2.9, "centre_eV": -1.41, "lower_mark_eV": -3.6, "upper_mark_eV": -0.2}, "Ru 4d": {"electrons_per_atom": 7.3, "centre_eV": -2.95, "lower_mark_eV": -3.9, "upper_mark_eV": -1.8}, "Sn 5s": {"electrons_per_atom": 1.4, "centre_eV": -8.06, "lower_mark_eV": -9.6, "upper_mark_eV": -4.2}, "Sn 5p": {"electrons_per_atom": 3.2, "centre_eV": -3.09, "lower_mark_eV": -5.6, "upper_mark_eV": -1.3}}, "states_at_the_fermi_level_per_eV_per_atom": 0.99, "mean_states_per_eV_per_atom_in_ranges_from_the_fermi_level": {"−1.5 to 0 eV": 1.01, "−0.3 to 0 eV": 1.07, "0 to 0.3 eV": 0.88, "0 to 1.5 eV": 1.09}, "shares_at_the_fermi_level_percent": {"Ti 3d": 84, "Ru 4d": 4, "Sn 5p": 3, "the rest": 9}, "states_at_the_fermi_level_per_eV_per_atom_of_its_element": {"Ti 3d": 1.24, "Ru 4d": 0.39, "Sn 5s": 0.009, "Sn 5p": 0.14}}, "ground_state": {"method": "r²SCAN", "program": "our DFT code", "energy_above_hull_meV_per_atom": 104, "magnetic_order": "antiferromagnetic"}, "notes_on_the_results": {"notes": ["Within 1.5 eV of the Fermi level the density of states, per eV and atom and averaged over about 0.1 eV, is highest (1.63) at the upper end of that range. Within 1.5 eV of the Fermi level it is lowest (0.43) at the lower end of that range.", "The remaining notes are on the crystal's structure and ground state.", "Only some starts reach its moments, and DFT often gives such a metal moments that the real one lacks, so this one's may not be real."]}, "run_times": {"this_property": ["Our DFT code, r²SCAN single point with density of states, 2 runs (18 atoms, 12×12×12 k-mesh for the density of states, spin-polarised): 6.0 min (6×6×6 k-mesh) and 8.3 min (10×10×10 k-mesh) on 16 vCPUs."]}}